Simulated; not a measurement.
{"formula": "Sc3Mg2Zr2", "space_group": "Cmmm", "property": "plasma frequency and Fermi velocity", "method": {"name": "r²SCAN", "program": "The DFT code and BoltzTraP2 26.3.1", "known_error": "In our tests on 28 metals, its plasma frequencies missed the measured ones by 13% in the median and were mostly too high, most of all in the magnets Fe and FeSn, at 1.7 and 2.6 times the measured."}, "notes": ["BoltzTraP2 interpolated the bands from 1430 irreducible k-points. The sums over the Fermi surface are at 300 K, without spin–orbit coupling. The plasma frequency is Drude's, unscreened. All electrons are taken to have one mean free path λ, which isn't calculated. Correlations that make electrons heavier are left out."], "structure": {"cell": {"a": 4.957, "b": 21.402, "c": 3.14}, "sites": [["Sc", "2a", 0, 0, 0], ["Sc", "4i", 0, 0.1498, 0], ["Mg", "4j", 0, 0.427, 0.5], ["Zr", "4j", 0, 0.2778, 0.5]], "relaxed_in": "r²SCAN", "starting_structure": "a calculated one from the Alexandria database"}, "values": {"plasma_frequency_eV": 2.49, "rms_fermi_velocity_1e5_m_per_s": 2.83, "resistivity_times_mean_free_path_1e-16_ohm_m2": 24.5, "lowest_plasma_frequency_eV": 2.1, "highest_plasma_frequency_eV": 2.67, "resistivity_times_mean_free_path_along_best_axis_1e-16_ohm_m2": 21.1, "resistivity_times_mean_free_path_along_worst_axis_1e-16_ohm_m2": 28.9}, "ground_state": {"method": "r²SCAN", "program": "dft", "energy_above_hull_meV_per_atom": 46, "magnetic_order": "none"}, "notes_on_the_results": {"notes": ["The plasma frequency is 2.67 eV along c, 2.66 along a and 2.10 along b, with a root mean square of 2.49. On their own k-mesh, these sums have 0.71 states per eV and atom at the Fermi level.", "The resistivity times λ is 21.1 × 10⁻¹⁶ Ω m² along a, 24.8 along c and 28.9 along b, with a harmonic mean of 24.5."]}, "run_times": {"this_property": ["r²SCAN single point with band energies (7 atoms, 256 k-points, bands at 93 k-points): 17 s on 4 vCPUs (AMD EPYC).", "r²SCAN single point with band energies, 6 runs (7 atoms, 256 k-points): from 10 s (bands at 233 k-points) to 18 s (bands at 1,430 k-points) on 16 vCPUs (AMD EPYC), summing to 75 s.", "BoltzTraP2, band interpolation and Boltzmann transport, 4 runs (7 atoms, 8 bands): from 3 s (93 irreducible k-points) to 12 s (1,430 irreducible k-points) on 4 vCPUs (Intel Xeon), summing to 24 s.", "Together these used 23 vCPU-minutes."]}}